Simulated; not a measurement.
{"formula": "MnSb4Se7", "space_group": "C2/m", "property": "relaxed structure and formation energy", "method": {"name": "r²SCAN+rVV10", "program": "dft", "known_error": "On compounds with a large volume per atom in our tests, it missed measured formation enthalpies by 0.06 eV per atom and volumes by 1.7% on average. Its competing phases and elements may have used one too. Put on one zero, their energies agreed within 0.13 meV per atom in nine of ten, but about one magnetic run in fifty ended in another state."}, "notes": ["A learned potential took the relaxation's first steps, and DFT finished it. No distortion of lower symmetry was looked for, except any that an order of spins or orbitals brings, so the crystal may be unstable against one.", "The values with spin–orbit coupling rest on a further run, with no atom moved and the spins started along c. All the others leave it out.", "The hull is built from a list of measured and predicted phases of these elements, in the same method. Most of those were relaxed by a learned potential and then loosely by DFT, which in a few left the potential's cell as it was.", "In our tests the cohesive energies of 22 transition metals missed by 0.4 eV per atom on average, and a compound carries its elements' errors in proportion.", "A label such as Sb1 counts that element's sites, in the structure's order.", "A non-collinear magnetic order, of which none was calculated, may be lower.", "Its gap is called direct or indirect in the zone of the magnetic cell, which is twice as large as the crystal's primitive cell and folds its bands.", "Without a U, the gap in r²SCAN+rVV10 of a compound with moments on an open d shell can be several times too narrow.", "With spin–orbit coupling a gap in r²SCAN+rVV10 is usually too narrow, so it needn't be nearer the real one than the gap without.", "r²SCAN+rVV10 can choose the wrong magnetic order, or give one to a crystal that really has none."], "caution": "Some of these results are doubtful; see the notes after them.", "structure": {"cell": {"a": 13.26, "b": 4.017, "c": 12.392, "beta": 105.37}, "sites": [["Mn", "2a", 0, 0, 0], ["Sb", "4i", 0.1244, 0, 0.4365], ["Sb", "4i", 0.3277, 0, 0.1554], ["Se", "2d", 0, 0.5, 0.5], ["Se", "4i", 0.0261, 0, 0.8007], ["Se", "4i", 0.2599, 0, 0.6414], ["Se", "4i", 0.3504, 0, 0.9508]], "relaxed_in": "r²SCAN+rVV10", "before_relaxation": {"source": "a calculated one, made by putting other elements into a structure from the Materials Project or the Crystallography Open Database and relaxing it with the learned potential PET-OMat", "space_group": "C2/m", "cell": {"a": 13.44, "b": 4.082, "c": 12.636, "beta": 105.01}, "sites": [["Mn", "2a", 0, 0, 0], ["Sb", "4i", 0.1239, 0, 0.4379], ["Sb", "4i", 0.3267, 0, 0.1519], ["Se", "2d", 0, 0.5, 0.5], ["Se", "4i", 0.0292, 0, 0.806], ["Se", "4i", 0.2599, 0, 0.6371], ["Se", "4i", 0.3512, 0, 0.9504]]}}, "values": {"formation_energy_eV_per_atom": -0.383, "energy_above_hull_meV_per_atom": 14, "cohesive_energy_eV_per_atom": 3.18, "band_gap_eV": 0.55, "gap_is_direct": true, "least_direct_gap_eV": 0.55, "density_g_per_cm3": 5.71, "volume_Å3_per_atom": 26.52, "magnetic_order": "antiferromagnetic", "kind_of_order_is_decided_in_this_method": true, "net_moment_μB_per_formula_unit": 0.0, "formation_energy_with_spin_orbit_eV_per_atom": -0.375, "band_gap_with_spin_orbit_eV": 0.42, "dimensions_of_bonding": 3, "is_polar": false, "nearest_neighbours_Å": {"Mn–Se": 2.58, "Sb–Se": 2.63}, "neighbours": {"Mn": "6 Se (2 at 2.58 and 4 at 2.77 Å) [MnSe₆ octahedron, angles 87 to 93°]", "Sb1": "6 Se at 2.69 to 3.08 Å [SbSe₆ octahedron, uneven bonds]", "Sb2": "5 Se (1 at 2.63, 2 at 2.74 and 2 at 3.11 Å) [2 more Se at 3.64 Å]", "Se1": "4 Sb at 2.84 Å", "Se2": "1 Mn at 2.58 Å and 3 Sb (2 at 2.74 and 1 at 3.08 Å)", "Se3": "3 Sb (1 at 2.69 and 2 at 2.85 Å)", "Se4": "3 Sb (1 at 2.63 and 2 at 3.11 Å) and 2 Mn at 2.77 Å"}, "shortest_distances_of_other_pairs_Å": {"Sb–Sb": 3.85, "Mn–Sb": 3.91}, "lowest_mixture_of_other_formulas": [{"formula": "MnSb2Se4", "space_group": "C2/m", "share_of_atoms": 0.583, "formation_energy_eV_per_atom": -0.474, "structure_is_from": "the Materials Project"}, {"formula": "Sb2Se3", "space_group": "Pnma", "share_of_atoms": 0.417, "formation_energy_eV_per_atom": -0.289, "structure_is_from": "the Materials Project"}], "energy_above_that_mixture_meV_per_atom": 14}, "notes_on_the_results": {"notes": ["Through its 6 Se, Mn shares edges with 2 Mn and 6 Sb, and corners with 6 Sb. Through its 6 Se, Sb1 shares edges with 5 Sb, and corners with 1 Mn and 4 Sb (Sb–Se–Sb 116 to 180°). Through its 5 Se, Sb2 shares edges with 3 Mn and 4 Sb, and corners with 2 Mn and 2 Sb (Sb–Se–Sb 116°).", "The formation energy is relative to antiferromagnetic δ-Mn (lower in r²SCAN+rVV10 than its usual form), rhombohedral Sb and trigonal Se.", "Another structure of this formula, one from Alexandria in space group Cm, lies 8 meV per atom above the crystal.", "Its band edges weren't searched for again with spin–orbit coupling, so its gap with that may be too wide."]}, "run_times": {"relaxation_and_ground_state": ["r²SCAN+rVV10 single point, 3 runs (spin-polarised): from 8 s (12 atoms, 36 k-points) to 9 s (24 atoms, 24 k-points, light settings) on 16 vCPUs (AMD EPYC), summing to 25 s.", "r²SCAN+rVV10 single point (12 atoms, 192 k-points, spin-polarised): 3 s on one H100 GPU.", "r²SCAN+rVV10 single point, 6 runs (spin-polarised, light settings): from 11 s (12 atoms, 40 k-points) to 39 s (24 atoms, 20 k-points) on 4 vCPUs (Intel Xeon), summing to 2.2 min.", "r²SCAN+rVV10 relaxation, 4 runs (spin-polarised): from 13 s (12 atoms, 120 k-points, 2 steps) to 42 s (24 atoms, 40 k-points, 8 steps) on 16 vCPUs (AMD EPYC), summing to 1.9 min.", "r²SCAN+rVV10 relaxation (24 atoms, 60 k-points, spin-polarised, 2 steps): 4 s on one H100 GPU.", "r²SCAN+rVV10 single point with band energies (24 atoms, 60 k-points, bands at 82 k-points, spin-polarised): 74 s on 16 vCPUs (AMD EPYC).", "r²SCAN+rVV10 single point with band energies, 2 runs (24 atoms, 60 k-points, spin-polarised): 71 s (bands at 15 k-points) and 3.6 min (bands at 26 k-points) on 4 vCPUs.", "r²SCAN+rVV10 single point with band energies (24 atoms, 20 k-points, bands at 11 k-points, spin-polarised): 3 s on one H100 GPU.", "r²SCAN+rVV10+SOC single point with band energies (24 atoms, 20 k-points, bands at 11 k-points): 29 s on one H100 GPU.", "Together these used 85 vCPU-minutes and 39 s of an H100."]}}